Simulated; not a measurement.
{"formula": "BaAg2HfSe4", "space_group": "I222", "property": "infrared spectrum", "method": {"name": "r²SCAN+rVV10, from the harmonic vibrations at Γ and the Born charges, with the response to a field in r²SCAN", "program": "dft", "known_error": "In our tests of r²SCAN on 200 measured infrared and Raman lines of 41 crystals, half of the frequencies were within 1.6% and nine in ten within 7%, soft ones worst, but no intensity was compared with a measurement."}, "notes": ["By symmetry, the optical modes are 4A, seen in Raman spectra alone; and 5B1 + 6B2 + 6B3, seen in both Raman and infrared spectra.", "Only a few kinds of bond are examined in naming a mode's motion, so it may also stretch others.", "The lines are at their harmonic, transverse frequencies. Stability away from Γ wasn't calculated. Intensities are areas, averaged over directions and for a mole of the formula as it's written. A relative one has the largest as 100, and is null where symmetry forbids the line. Brackets give the direction of the field that is absorbed. Only the main shares of the kinetic energy are given.", "The values leave out spin–orbit coupling.", "The remaining notes are on the crystal's structure and ground state.", "r²SCAN+rVV10 puts Cu's and Ag's filled d levels too high, so such a compound's gap is typically 0.6 to 1.1 eV too narrow, and can close."], "caution": "Some of these results are doubtful; see the notes after them.", "structure": {"cell": {"a": 6.865, "b": 7.573, "c": 8.509}, "sites": [["Ag", "4i", 0, 0, 0.333], ["Ba", "2b", 0.5, 0, 0], ["Hf", "2d", 0, 0.5, 0], ["Se", "8k", 0.1996, 0.2998, 0.8271]], "relaxed_in": "r²SCAN+rVV10", "starting_structure": "a calculated one from the Alexandria database"}, "values": {"infrared_active_lines": 17, "strongest_line_cm-1": 235, "its_intensity_km_per_mol": 208, "total_intensity_km_per_mol": 1116, "highest_polar_longitudinal_frequency_cm-1": 251, "lines": [{"frequency_cm-1": 31, "symmetry": "B3 (∥ a)", "relative_intensity": 0, "raman_active": true, "kinetic_energy": "Ag 57%, Ba 24%, Se 17%"}, {"frequency_cm-1": 33, "symmetry": "B1 (∥ c)", "relative_intensity": 4, "raman_active": true, "kinetic_energy": "Ag 74%"}, {"frequency_cm-1": 44, "symmetry": "B2 (∥ b)", "relative_intensity": 11, "raman_active": true, "kinetic_energy": "Ag 81%", "motion": "stretches Ag–Se"}, {"frequency_cm-1": 45, "symmetry": "B3 (∥ a)", "relative_intensity": 8, "raman_active": true, "kinetic_energy": "Ag 37%, Se 27%, Ba 25%"}, {"frequency_cm-1": 54, "symmetry": "B2 (∥ b)", "relative_intensity": 18, "raman_active": true, "kinetic_energy": "Ba 45%, Se 38%"}, {"frequency_cm-1": 73, "symmetry": "B2 (∥ b)", "relative_intensity": 0, "raman_active": true, "kinetic_energy": "Se 38%, Ag 37%, Hf 25%"}, {"frequency_cm-1": 81, "symmetry": "B3 (∥ a)", "relative_intensity": 0, "raman_active": true, "kinetic_energy": "Hf 35%, Se 32%, Ag 30%"}, {"frequency_cm-1": 90, "symmetry": "B1 (∥ c)", "relative_intensity": 25, "raman_active": true, "kinetic_energy": "Ba 61%, Hf 22%, Se 17%"}, {"frequency_cm-1": 93, "symmetry": "A", "relative_intensity": null, "raman_active": true, "kinetic_energy": "Ag 57%, Se 43%"}, {"frequency_cm-1": 96, "symmetry": "B3 (∥ a)", "relative_intensity": 23, "raman_active": true, "kinetic_energy": "Se 67%, Ba 32%"}, {"frequency_cm-1": 97, "symmetry": "A", "relative_intensity": null, "raman_active": true, "kinetic_energy": "Se 58%, Ag 42%"}, {"frequency_cm-1": 102, "symmetry": "B2 (∥ b)", "relative_intensity": 28, "raman_active": true, "kinetic_energy": "Se 64%, Ba 35%"}, {"frequency_cm-1": 116, "symmetry": "B1 (∥ c)", "relative_intensity": 45, "raman_active": true, "kinetic_energy": "Se 72%, Ba 15%"}, {"frequency_cm-1": 139, "symmetry": "A", "relative_intensity": null, "raman_active": true, "kinetic_energy": "Se 100%", "motion": "stretches Ag–Se"}, {"frequency_cm-1": 158, "symmetry": "B1 (∥ c)", "relative_intensity": 3, "raman_active": true, "kinetic_energy": "Se 99%", "motion": "stretches Ag–Se"}, {"frequency_cm-1": 199, "symmetry": "B3 (∥ a)", "relative_intensity": 54, "raman_active": true, "kinetic_energy": "Se 49%, Ag 48%", "motion": "stretches Ag–Se"}, {"frequency_cm-1": 202, "symmetry": "B2 (∥ b)", "relative_intensity": 23, "raman_active": true, "kinetic_energy": "Se 52%, Ag 46%", "motion": "stretches Ag–Se"}, {"frequency_cm-1": 216, "symmetry": "A", "relative_intensity": null, "raman_active": true, "kinetic_energy": "Se 100%", "motion": "stretches Hf–Se"}, {"frequency_cm-1": 231, "symmetry": "B3 (∥ a)", "relative_intensity": 95, "raman_active": true, "kinetic_energy": "Se 69%, Hf 29%", "motion": "stretches Hf–Se"}, {"frequency_cm-1": 232, "symmetry": "B1 (∥ c)", "relative_intensity": 99, "raman_active": true, "kinetic_energy": "Se 62%, Hf 38%", "motion": "stretches Hf–Se"}, {"frequency_cm-1": 235, "symmetry": "B2 (∥ b)", "relative_intensity": 100, "raman_active": true, "kinetic_energy": "Se 62%, Hf 38%", "motion": "stretches Hf–Se"}]}, "ground_state": {"method": "r²SCAN+rVV10", "program": "dft", "energy_above_hull_meV_per_atom": 91, "magnetic_order": "none"}, "notes_on_the_results": {"notes": ["The second strongest line, at 232 cm⁻¹, is 99% as strong as the strongest, so a small error could make them change places.", "The Born charges, as means over directions and each element's atoms, are 1.02 for Ag, 2.78 for Ba, 3.27 for Hf and −2.02 for Se. A line's dipole needn't follow from the mean Born charges, since their principal values run from 0.64 to 1.25 for Ag and from −3.20 to −1.25 for Se."]}, "run_times": {"this_property": ["r²SCAN+rVV10 finite-difference Γ-point phonons with their ground state (8 atoms, 108 k-points): 50 s on 16 vCPUs (AMD EPYC).", "r²SCAN DFPT permittivity and Born charges with their ground state (8 atoms, 108 k-points, further k-points of its own for the field's response): 54 s on 16 vCPUs (AMD EPYC).", "Together these used 28 vCPU-minutes."]}}